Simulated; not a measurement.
{"series": "On ZnF₂(110) with one added ZnF₂ unit, Al(CH₃)₂L hands one L to one Zn atom, and leaves with one of the surface's halogen atoms", "what_changes": "the ligand L", "about": "These values are gathered from the members' own records, and the series may have further members that aren't given here. A pair of members is compared in the methods that have both. The methods disagree on it if two put it in opposite orders, each by more than any stated margin, and it's otherwise too close to tell if one is within that margin. Signs are counted likewise. A percentage is null where the mean size is within the margin. Agreement between methods doesn't show that they're right.", "quantities": [{"quantity": "the adsorption energy, in eV", "methods_and_checks": ["A model of a step in thermal atomic layer etching. Materials and reagents are varied systematically, so this pair needn't be a known or workable etch. A star marks what is bound to the surface. Each gas is the one written molecule, though some would condense or form dimers, as those of Al and Ga do strongly. Plane-wave PAW DFT on slabs in the DFT code, with no zero-point terms. A learned potential proposed the structures, r²SCAN+rVV10 converged them, and any other method is a single point on those. This sort missed our check against the temperatures at which chlorosilanes begin to exchange Cl for F on fluoride powders, which tests only an order. Over 14 cases, the path's highest point over the free reagent in r²SCAN+rVV10 put 16 of 22 like pairs (73%) in the measured order, where the mark was 75% and chance gives 50%. No other reagent or sort of surface was tested. Si(CH₃)₄, which doesn't react, lay above SiCl₄ on 5 of the 5 fluorides that have both values, where the mark was 5 of 6. No single step's measured barrier was found. RPBE has no dispersion term, so can put a state that dispersion binds, as it does a large adsorbed molecule, far too high. The methods' agreement is therefore also counted without it. A search with twice the effort and another seed led DFT to a highest saddle or a product over 0.1 eV lower in 8 of 28 repeated cases (by up to 1.19 eV), and to another sort of outcome in 3. On bare oxides alone, it found a lower one in 4 of 7. "], "members": [{"member": "CH₃", "note": "F* + Al(CH₃)₃ → CH₃* + AlF(CH₃)₂. The gas is bound as an adduct, by its Al to the surface's F. Its own record lists a doubt.", "r²SCAN+rVV10": -2.16, "HSE06-D3(BJ)": -2.1, "rev-vdW-DF2": -1.98, "RPBE": -1.23, "ωB97M-V": -2.08}, {"member": "Cl", "note": "F* + AlCl(CH₃)₂ → Cl* + AlF(CH₃)₂. The gas is bound as an adduct, by its Al to the surface's F. Its own record lists a doubt.", "r²SCAN+rVV10": -2.45, "HSE06-D3(BJ)": -2.39, "rev-vdW-DF2": -2.15, "RPBE": -1.27, "ωB97M-V": -2.37}], "agreement": {"margin": 0.03, "all methods but RPBE": {"on_each_member's_sign": {"agree": 2, "disagree": 0}, "on_each_pair's_order": {"agree": 1, "disagree": 0}}, "all methods": {"on_each_member's_sign": {"agree": 2, "disagree": 0}, "on_each_pair's_order": {"agree": 1, "disagree": 0}}, "HSE06-D3(BJ) against r²SCAN+rVV10": {"on_each_member's_sign": {"agree": 2, "disagree": 0}, "on_each_pair's_order": {"agree": 1, "disagree": 0}, "mean_difference": 0.06, "mean_absolute_difference_as_percent_of_the_mean_size": 2.6, "mean_absolute_difference_in_changes_between_members_as_percent_of_their_mean_size": 0.0}, "rev-vdW-DF2 against r²SCAN+rVV10": {"on_each_member's_sign": {"agree": 2, "disagree": 0}, "on_each_pair's_order": {"agree": 1, "disagree": 0}, "mean_difference": 0.24, "mean_absolute_difference_as_percent_of_the_mean_size": 10.4, "mean_absolute_difference_in_changes_between_members_as_percent_of_their_mean_size": 41.4}, "ωB97M-V against r²SCAN+rVV10": {"on_each_member's_sign": {"agree": 2, "disagree": 0}, "on_each_pair's_order": {"agree": 1, "disagree": 0}, "mean_difference": 0.08, "mean_absolute_difference_as_percent_of_the_mean_size": 3.5, "mean_absolute_difference_in_changes_between_members_as_percent_of_their_mean_size": 0.0}, "RPBE against r²SCAN+rVV10": {"on_each_member's_sign": {"agree": 2, "disagree": 0}, "on_each_pair's_order": {"agree": 1, "disagree": 0}, "mean_difference": 1.06, "mean_absolute_difference_as_percent_of_the_mean_size": 45.8, "mean_absolute_difference_in_changes_between_members_as_percent_of_their_mean_size": 86.2}}}, {"quantity": "the reaction energy, in eV", "methods_and_checks": ["A model of a step in thermal atomic layer etching. Materials and reagents are varied systematically, so this pair needn't be a known or workable etch. A star marks what is bound to the surface. Each gas is the one written molecule, though some would condense or form dimers, as those of Al and Ga do strongly. Plane-wave PAW DFT on slabs in the DFT code, with no zero-point terms. A learned potential proposed the structures, r²SCAN+rVV10 converged them, and any other method is a single point on those. This sort missed our check against the temperatures at which chlorosilanes begin to exchange Cl for F on fluoride powders, which tests only an order. Over 14 cases, the path's highest point over the free reagent in r²SCAN+rVV10 put 16 of 22 like pairs (73%) in the measured order, where the mark was 75% and chance gives 50%. No other reagent or sort of surface was tested. Si(CH₃)₄, which doesn't react, lay above SiCl₄ on 5 of the 5 fluorides that have both values, where the mark was 5 of 6. No single step's measured barrier was found. RPBE has no dispersion term, so can put a state that dispersion binds, as it does a large adsorbed molecule, far too high. The methods' agreement is therefore also counted without it. A search with twice the effort and another seed led DFT to a highest saddle or a product over 0.1 eV lower in 8 of 28 repeated cases (by up to 1.19 eV), and to another sort of outcome in 3. On bare oxides alone, it found a lower one in 4 of 7. "], "members": [{"member": "CH₃", "note": "F* + Al(CH₃)₃ → CH₃* + AlF(CH₃)₂. Its own record lists a doubt.", "r²SCAN+rVV10": -0.75, "HSE06-D3(BJ)": -0.94, "rev-vdW-DF2": -1.15, "RPBE": -1.51, "ωB97M-V": -0.81}, {"member": "Cl", "note": "F* + AlCl(CH₃)₂ → Cl* + AlF(CH₃)₂. The surface after is in the lowest form that was found with the ligand on that atom, and not the path's own. r²SCAN+rVV10 chose that product, and in RPBE the path's own is lower. Its own record lists a doubt.", "r²SCAN+rVV10": -0.63, "rev-vdW-DF2": -0.67, "RPBE": -0.54, "HSE06-D3(BJ)": -0.67, "ωB97M-V": -0.64}], "agreement": {"margin": 0.03, "all methods but RPBE": {"on_each_member's_sign": {"agree": 2, "disagree": 0}, "on_each_pair's_order": {"agree": 1, "disagree": 0}}, "all methods": {"on_each_member's_sign": {"agree": 2, "disagree": 0}, "on_each_pair's_order": {"agree": 1, "disagree": 0}}, "HSE06-D3(BJ) against r²SCAN+rVV10": {"on_each_member's_sign": {"agree": 2, "disagree": 0}, "on_each_pair's_order": {"agree": 1, "disagree": 0}, "mean_difference": -0.115, "mean_absolute_difference_as_percent_of_the_mean_size": 16.7, "mean_absolute_difference_in_changes_between_members_as_percent_of_their_mean_size": 125.0}, "rev-vdW-DF2 against r²SCAN+rVV10": {"on_each_member's_sign": {"agree": 2, "disagree": 0}, "on_each_pair's_order": {"agree": 1, "disagree": 0}, "mean_difference": -0.22, "mean_absolute_difference_as_percent_of_the_mean_size": 31.9, "mean_absolute_difference_in_changes_between_members_as_percent_of_their_mean_size": 300.0}, "ωB97M-V against r²SCAN+rVV10": {"on_each_member's_sign": {"agree": 2, "disagree": 0}, "on_each_pair's_order": {"agree": 1, "disagree": 0}, "mean_difference": -0.035, "mean_absolute_difference_as_percent_of_the_mean_size": 5.1, "mean_absolute_difference_in_changes_between_members_as_percent_of_their_mean_size": 41.7}, "RPBE against r²SCAN+rVV10": {"on_each_member's_sign": {"agree": 2, "disagree": 0}, "on_each_pair's_order": {"agree": 1, "disagree": 0}, "mean_difference": -0.335, "mean_absolute_difference_as_percent_of_the_mean_size": 61.6, "mean_absolute_difference_in_changes_between_members_as_percent_of_their_mean_size": 708.3}}}]}